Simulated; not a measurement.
{"formula": "BiPO4", "space_group": "P2_1/m", "property": "point defect", "of": {"defect": "O vacancy", "site": ["O", "4f", 0.1741, 0.5801, 0.2094]}, "method": {"name": "HSE06 supercell at one k-point, with the atoms held where r²SCAN left them after a search in PBEsol, and corrected for its size", "program": "VASP 6.6.1, with our DFT code for the band gap and the permittivities, and pydefect 0.10.1 for the correction", "known_error": "Seven anion vacancies' levels were 0.5 eV from measured ones on average."}, "notes": ["Only the nearest neighbours are listed, so longer bonds may be left out.", "In such a compound of Bi, HSE06's gap may be too wide as well as too narrow, and the levels' depths err with it.", "The remaining notes are on the crystal's structure and ground state.", "With spin–orbit coupling a gap in r²SCAN is usually too narrow, so it needn't be nearer the real one than the gap without."], "caution": "Some of these results are doubtful; see the notes after them.", "values": {"host_band_gap_eV": 5.29, "stable_charges": [2, 0], "further_charges_may_be_stable": true, "transition_levels": [{"charges": "+2/0", "above_valence_band_eV": 2.89, "below_conduction_band_eV": 2.4}]}, "structure": {"cell": {"a": 4.729, "b": 7.105, "c": 4.883, "beta": 96.7}, "sites": [["Bi", "2e", 0.1627, 0.25, 0.1398], ["P", "2e", 0.6933, 0.25, 0.6259], ["O", "2e", 0.3675, 0.25, 0.605], ["O", "2e", 0.7639, 0.25, 0.324], ["O", "4f", 0.1741, 0.5801, 0.2094]], "relaxed_in": "r²SCAN", "starting_structure": "a calculated one from the Materials Project"}, "ground_state": {"method": "r²SCAN", "program": "our DFT code", "energy_above_hull_meV_per_atom": 0, "magnetic_order": "none"}, "notes_on_the_results": {"notes": ["Charges from +2 to 0 were calculated, in a supercell of 48 atoms whose images lie 9.5 Å apart. There, at one mean-value k-point, away from Γ, VASP relaxed eight defect structures with PBEsol, and then, with r²SCAN, the best at each charge that the defect held. A relaxation stops, often at its first step in the second functional, once it is predicted to gain under 4 meV more in the first or 8 meV in the second, and that gain is counted. One that runs out of steps may have up to 50 meV left. The size correction (after Kumagai and Oba) uses a static permittivity of 9 to 33 by axis. Of three sites it is on the one that is lowest at a charge of +2, by 0.29 and 1.35 eV in PBEsol. Its other charges were started only there, and on another site its levels may differ.", "VASP then ran HSE06 on three of the defect's structures and on the perfect cell, with the atoms held. Those are the states that were stable in r²SCAN or might become so, and the hybrid hasn't tested any other charge. The valence-band top is the perfect cell's highest level, moved by r²SCAN's step from its k-point to the true top, and the gap of 5.3 eV is HSE06's by our DFT code. These values leave out spin–orbit coupling, which narrows the ground state's gap by 0.65 eV.", "As the Fermi level rises through the gap, the defect's charge goes from +2 to 0. (+2/0) lies 2.89 eV above the valence-band top and 2.40 eV below the conduction-band bottom. It takes more than one electron at once (negative U), and there the charge +1 lies 0.41 eV higher. No negative state was found to be stable in the gap.", "Counting from the valence-band top, the study from r²SCAN's energies, in the same gap, has (+2/0) at 2.71 eV.", "At a charge of +2, one P atom nearby moves 1.1 Å away from the site, and then has 4 O at 1.51 to 1.67 Å. At a charge of 0, its nearest P (at first 1.54 Å away) moves about 0.2 Å inwards.", "No run was made at a negative charge, since the search stops where PBEsol shows no level of the defect's own for more electrons, so such a state isn't ruled out.", "The remaining notes are on the crystal's structure and ground state.", "The crystal's relaxation moved far from the starting structure.", "Without spin–orbit coupling, a wide gap in r²SCAN of an oxide of Bi is typically within about 10% of the measured edge of absorption."]}, "run_times": {"this_property": ["Our DFT code, r²SCAN single point (12 atoms, 60 k-points): 10 s on 4 vCPUs (Intel Xeon).", "Our DFT code, HSE06 single point with band energies (12 atoms, 45 k-points, bands at 8 k-points): 61 s on 16 vCPUs (AMD EPYC).", "Our DFT code, r²SCAN single point with band energies (12 atoms, 108 k-points, bands at 4 k-points): 9 s on 4 vCPUs (AMD EPYC).", "Our DFT code, r²SCAN DFPT Γ-point phonons, permittivity and Born charges with their ground state (12 atoms, 60 k-points, further k-points of its own for the field's response): 26 s on 16 vCPUs (AMD EPYC).", "pydefect, finite-size charge corrections, 10 runs: 2 to 5 s each on 4 vCPUs, summing to 25 s.", "Its runs, timed or not, include those on the perfect crystal, and the semilocal search for the defect's structures."]}}